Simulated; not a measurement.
{"formula": "Rb3P11", "space_group": "Pbcn", "property": "effective masses", "method": {"name": "r²SCAN+rVV10 without spin–orbit coupling or phonons, as the bare bands' conductivity masses, averaged over each edge's carriers at 300 K", "program": "The DFT code and BoltzTraP2 26.3.1", "known_error": "We have no test on bands as narrow as its holes', whose masses depend strongly on the functional, and whose real carriers often hop as small polarons, while in our tests the electrons' masses of 12 semiconductors were 8% off HSE06's."}, "notes": ["A carrier's mass is the harmonic mean over directions.", "The distance to the next band is the least at one k-point, among the states within 0.1 eV of the edge.", "Coordinates of k are in the reciprocal axes of the conventional cell.", "The remaining notes are on the crystal's structure and ground state.", "The gap in r²SCAN+rVV10 is typically 20 to 30% too narrow, by our tests."], "caution": "Some of these results are doubtful; see the notes after them.", "structure": {"cell": {"a": 10.63, "b": 14.638, "c": 10.369}, "sites": [["Rb", "4c", 0, 0.1948, 0.25], ["Rb", "8d", 0.2231, 0.4859, 0.0801], ["P", "4c", 0, 0.962, 0.25], ["P", "8d", 0.0192, 0.3417, 0.5032], ["P", "8d", 0.0759, 0.136, 0.8863], ["P", "8d", 0.0795, 0.3698, 0.8192], ["P", "8d", 0.0979, 0.2131, 0.5663], ["P", "8d", 0.1787, 0.2391, 0.7635]], "relaxed_in": "r²SCAN+rVV10", "starting_structure": "a calculated one from the Materials Project"}, "values": {"electron_mass_mₑ": 1.2, "electron_masses_by_direction_mₑ": {"along a": 0.97, "along c": 1.4, "along b": 1.4}, "electron_density_of_states_mass_mₑ": 1.1, "effective_density_of_conduction_states_at_300_K_per_cm3": 3e+19, "conduction_bottom_at": "Γ", "distance_to_the_next_conduction_band_eV": 0.05, "hole_mass_mₑ": 10, "hole_masses_by_direction_mₑ": {"along c": 7.3, "along a": 12, "along b": 14}, "hole_density_of_states_mass_mₑ": 12, "effective_density_of_valence_states_at_300_K_per_cm3": 1e+21, "valence_top_at": "near k = (0.06, 0.08, 0.39)", "distance_to_the_next_valence_band_eV": 0.0}, "ground_state": {"method": "r²SCAN+rVV10", "program": "dft", "energy_above_hull_meV_per_atom": 0, "magnetic_order": "none"}, "notes_on_the_results": {"notes": ["A check of the slopes at some points suggests that the interpolation makes the holes about 10% too heavy."]}, "run_times": {"this_property": ["r²SCAN+rVV10 single point with band energies, 7 runs (56 atoms, 8 k-points): from 13 s (bands at 1 k-point) to 3.2 min (bands at 320 k-points) on 16 vCPUs (AMD EPYC), summing to 10 min.", "BoltzTraP2, band interpolation and Boltzmann transport (56 atoms, 16 bands, 295 irreducible k-points): 7 s on 4 vCPUs (AMD EPYC).", "Together these used 2.8 vCPU-hours."]}}